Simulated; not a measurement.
{"formula": "Rb3Bi3USe8", "space_group": "R-3m", "property": "altermagnetism and spin splitting", "method": {"name": "r²SCAN+rVV10", "program": "dft", "known_error": "Its classing of a given order agreed with a second analysis for all 137 antiferromagnets in our tests, so it is as sure as the calculated order and structure."}, "notes": ["These values belong to the calculated collinear order, which may well not be the real one, and another order would have others.", "The values leave out spin–orbit coupling.", "The remaining notes are on the crystal's structure and ground state.", "A partly filled 5f shell has several states in r²SCAN, and a calculation can end in one that is up to 0.1 eV per atom above the lowest, with another gap and another ranking of the magnetic orders.", "The moments on uranium are the spins alone, without the orbital moment, which opposes the spin and is usually as large or larger. The real moments on uranium, and their order, may be quite different, or they may vanish.", "r²SCAN puts the filled 5f levels of uranium too high and the empty ones too low, so the real gap may be much wider than r²SCAN's.", "The ground state's band edges weren't searched for again with spin–orbit coupling, so its gap with that may be too wide. The ground state's two gaps alone don't show whether spin–orbit coupling has inverted the bands.", "With spin–orbit coupling a gap in r²SCAN+rVV10 is usually too narrow, unless the bands are inverted, so it needn't be nearer the real one than the gap without.", "r²SCAN+rVV10 can choose the wrong magnetic order, or give one to a crystal that really has none."], "caution": "The crystal's structure or ground state is in some doubt; see the notes after the results.", "values": {"is_altermagnet": false, "largest_spin_moment_within_a_sphere_μB": 2.01}, "structure": {"cell": {"a": 8.468, "c": 24.206}, "sites": [["Rb", "9d", 0.5, 0, 0.5], ["Bi", "9e", 0.5, 0, 0], ["U", "3a", 0, 0, 0], ["Se", "6c", 0, 0, 0.265], ["Se", "18h", 0.1621, 0.8379, 0.0659]], "relaxed_in": "r²SCAN+rVV10", "starting_structure": "a calculated one from the Alexandria database"}, "ground_state": {"method": "r²SCAN+rVV10", "program": "dft", "energy_above_hull_meV_per_atom": 4, "magnetic_order": "antiferromagnetic"}, "notes_on_the_results": {"notes": ["In the calculated order, spins are opposed in 2/3 of the U–U pairs at 8.47 Å and in 2/3 at 9.43 Å. The real crystal's pattern can be another.", "It isn't an altermagnet, since a translation takes one spin's atoms to the other's, which makes the two spins' bands the same at every k-point. None of the orders that were searched is one.", "The remaining notes are on the crystal's structure and ground state.", "In its magnetic order, a distortion strains the crystal by up to 0.3%, which is averaged out in the structure that is given."]}}